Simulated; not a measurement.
{"formula": "GaPoBr", "space_group": "P2_1/c", "property": "point defect", "of": {"defect": "Mg on Ga's site"}, "method": {"name": "HSE06 supercell at one k-point, with the atoms held where r²SCAN+rVV10 left them after a search in PBEsol, and corrected for its size", "program": "VASP 6.6.1, with our DFT code for the band gap and the permittivities, and pydefect 0.10.1 for the correction", "known_error": "Only two deep acceptors' levels were checked, which were 0.06 and 0.13 eV deeper than measured; it binds localised holes less deeply than our study in r²SCAN, by up to 2 eV in the widest gaps."}, "notes": ["Charges from +1 to −1 were calculated, in a supercell of 48 atoms whose images lie 11.0 Å apart. There, at one mean-value k-point, away from Γ, VASP relaxed ten defect structures with PBEsol, and then, with r²SCAN+rVV10, the best at each charge that the defect held. A relaxation stops, often at its first step in the second functional, once it is predicted to gain under 4 meV more in the first or 8 meV in the second, and that gain is counted. One that runs out of steps may have up to 50 meV left. The size correction (after Kumagai and Oba) uses a static permittivity of 6.0 to 12.3 by axis.", "Only the nearest neighbours are listed, so longer bonds may be left out.", "The remaining notes are on the crystal's structure and ground state.", "Nearly all the compounds of Po from which the hull is built are copies of like elements' compounds, so a missing competing phase is likelier than usual.", "Without spin–orbit coupling, the gap in r²SCAN+rVV10 of a compound of Pb, Bi or Po can be far wider than the real one, as it is in PbTe and Bi₂Te₃.", "With spin–orbit coupling a gap in r²SCAN+rVV10 is usually too narrow, so it needn't be nearer the real one than the gap without."], "caution": "The crystal's structure or ground state is in some doubt; see the notes after the results.", "values": {"host_band_gap_eV": 2.19, "stable_charges": [0, -1], "further_charges_may_be_stable": true, "transition_levels": [{"charges": "0/-1", "above_valence_band_eV": 0.64, "below_conduction_band_eV": 1.55}]}, "structure": {"cell": {"a": 7.424, "b": 7.317, "c": 8.154, "beta": 117.71}, "sites": [["Ga", "4e", 0.0341, 0.1999, 0.3983], ["Po", "4e", 0.2063, 0.6379, 0.9322], ["Br", "4e", 0.3195, 0.1153, 0.0833]], "relaxed_in": "r²SCAN+rVV10", "starting_structure": "a guess, made by putting other elements into another crystal's structure, with its cell estimated from like compounds, by learned potentials and a fit to DFT's volumes"}, "ground_state": {"method": "r²SCAN+rVV10", "program": "our DFT code", "energy_above_hull_meV_per_atom": 20, "magnetic_order": "none"}, "notes_on_the_results": {"notes": ["VASP then ran HSE06 on three of the defect's structures and on the perfect cell, with the atoms held. Those are the states that were stable in r²SCAN or might become so, and the hybrid hasn't tested any other charge. The valence-band top is the perfect cell's highest level, moved by r²SCAN's step from its k-point to the true top, and the gap of 2.2 eV is HSE06's by our DFT code. These values leave out spin–orbit coupling, which narrows the ground state's gap by 0.56 eV.", "As the Fermi level rises through the gap, the defect's charge goes from 0 to −1. (0/−1) lies 0.64 eV above the valence-band top and 1.55 eV below the conduction-band bottom. No positive state was found to be stable in the gap (but no starting structure put a second hole into the first one's distortion).", "Counting from the valence-band top, the study from r²SCAN+rVV10's energies, in the same gap, has (0/−1) at 0.89 eV. That study's energy at a charge of 0 isn't plain r²SCAN's, whose self-interaction tends to spread a carrier. The trapped hole's energy is taken from its orbital, as calculated in the same structure without that carrier.", "At a charge of −1, it has 1 Br at 2.45 Å and 3 Po at 2.86 to 2.92 Å, where Ga had 1 Br at 2.37 Å and 3 Po at 2.72 to 2.76 Å. At a charge of 0, with one unpaired electron and 69% of the atoms' spin on one Po, it has 2 Br at 2.44 to 2.61 Å and 2 Po at 2.86 to 2.89 Å, where Ga had 1 Br at 2.37 Å and 3 Po at 2.72 to 2.76 Å (of which 1 Po is now 4.24 Å away), and lies 1.4 Å off the site.", "With self-interaction taken out, the study in r²SCAN traps a hole 0.89 eV from the valence-band top, at a charge of 0. Methods can differ by half an eV or more on such a carrier, even on one structure.", "The remaining notes are on the crystal's structure and ground state.", "The crystal lies 20 meV per atom above another structure of this formula, one built by analogy with a form of GaTeCl, in space group Pnnm."]}, "run_times": {"this_property": ["Our DFT code, r²SCAN single point (12 atoms, 30 k-points): 18 s on 4 vCPUs (Intel Xeon).", "Our DFT code, r²SCAN single point (12 atoms, 5×5×5 k-mesh): 14 s on 16 vCPUs (Intel Xeon).", "Our DFT code, r²SCAN single point with band energies (12 atoms, 30 k-points, bands at 85 k-points): 25 s on 16 vCPUs (Intel Xeon).", "Our DFT code, r²SCAN single point with band energies, 3 runs (12 atoms): from 23 s (30 k-points, bands at 10 k-points) to 44 s (48 k-points, bands at 4 k-points) on 4 vCPUs (Intel Xeon), summing to 1.7 min.", "Our DFT code, HSE06 single point with band energies (12 atoms, 30 k-points, bands at 2 k-points): 3.3 min on 16 vCPUs (Intel Xeon).", "Our DFT code, r²SCAN DFPT Γ-point phonons, permittivity and Born charges with their ground state (12 atoms, 36 k-points, 360-point k-mesh for the field's response in a reduced basis): 26 min on 16 vCPUs (Intel Xeon).", "pydefect, finite-size charge corrections, 18 runs: 1 to 3 s each on 4 vCPUs, summing to 40 s.", "Its runs, timed or not, include those on the perfect crystal, and the semilocal search for the defect's structures."]}}